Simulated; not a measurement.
{"material": "amorphous SiO₂/largely crystalline HfO₂ with an oxide layer of 75% Sr and 25% La", "family": "dipole layers between amorphous silica and largely crystalline hafnia", "design": {"dopant": "La", "codopant": "Sr", "share": 75}, "added_cations_1e14_per_cm2": {"La": 1.81, "Sr": 5.44}, "method": "Learned potentials made this structure. NEP89 quenched the two films, and PET-MAD relaxed them, and then, with every mass set to 25 u, melted the middle of the stack at 5000 K, held it at 3200 K for 4.5 ps, cooled it to 1400 K in 9 ps and then to 100 K, and relaxed it. r²SCAN at 500 eV (PAW, Γ point, dipole correction) then relaxed it for up to 12 steps, towards 0.12 eV/Å. Atoms tagged 0 stayed where the potentials put them, and those tagged 2 moved as one body. The undoped stacks' and crystalline oxides' values were calculated beforehand in the DFT code, with the same PAW files. A threshold shift is the vacuum step of a blank, which is the same stack with a layer of HfO₂, less this stack's.", "check_against_measurements": "This method missed its check: for six elements, differences between mean shifts were 0.32 V off, where 0.25 was allowed and predicting no change gives 0.44. That supports a large change's direction, and not its size. The other quantities are unchecked. Measured with Sr alone, in other stacks: the most negative of five caps of unknown dose (Kirsch et al., Applied Physics Letters, 2008), whose shifts were 0.25 to 0.6 V in size (Sivasubramani et al., VLSI Symposium 2007).", "limits": "There is no silicon channel, gate metal or fixed charge, and the layer was put at the interface by hand. The potentials have no explicit long-range electrostatics. PET-MAD's energies favour large dipoles more than r²SCAN's do, so it probably exaggerates differences between layers. The slab's free faces can set its gap. The melt's height is fixed by an assumed volume for each oxide, which the added thickness mostly repeats.", "note": "This is one small glass. Its step scatters from glass to glass by 0.6 to 1.2 V, depending on the layer, so only the mean of many is a prediction. A state's shares are as the DFT code divides it among the atoms, and another division would give other shares.", "zero_of_the_shifts": "The blank only adds HfO₂ to HfO₂, which should shift nothing, yet its vacuum step lies 0.26 ± 0.05 V from that of the stack with no layer, for an unknown cause. So the zero of these shifts is unsure by about that much, and those from the blank were mostly more negative than the measured ones.", "threshold_shift_of_all_cells_V": {"mean": -1.017, "standard_error": 0.077, "cells": 128, "mean_from_the_stack_with_no_layer": -0.752}, "r2SCAN": {"vacuum_step_hafnia_less_silica_eV": 0.24, "slab_gap_eV": 3.556, "highest_filled_state_shares": {"O": 0.93, "Si": 0.0, "Hf": 0.01, "La": 0.02, "Sr": 0.03}, "lowest_empty_state_shares": {"O": 0.7, "Si": 0.21, "Hf": 0.02, "La": 0.02, "Sr": 0.05}, "threshold_shift_V": -1.636, "largest_force_left_eV_per_angstrom": 0.084, "dopants": {"La": {"effective_coordination_number": 5.64, "oxygen_bond_angstrom": 2.444, "share_of_its_oxygens_on_Si": 0.5, "share_of_its_oxygens_on_Hf": 0.43}, "Sr": {"effective_coordination_number": 4.92, "oxygen_bond_angstrom": 2.499, "share_of_its_oxygens_on_Si": 0.41, "share_of_its_oxygens_on_Hf": 0.55}}, "Si_O_Si_bridges": 43, "oxygens_on_one_Si": 10, "O_O_bonds": 0}, "structure_from_the_learned_potentials": {"cell_angstrom": [10.5, 10.5, 29.0], "elements": "O O Si O Si O O O O O Si Si O O O O O O O Si O O Si O O O O O Si O O O O Si O Si O Si O O Si O O O Si O O O Si O Si Si Si Si Si O O O O O O O O O Si Si Si Si O Si O Si O O O Hf O O O O O O O Hf Hf O O O O O Hf Hf O O O O O O Hf Hf O O Hf O Hf O O Hf Hf O Hf Hf O O Hf O Hf O O Hf O O O O O O Hf O Hf O O Hf O O O Hf O Hf Hf O O Hf Hf O O O O La O Sr La Sr Sr O O Sr O O Sr O Sr", "tags": "11101100100001111100010011001010101110101001101101000000001100000111111121221212111222211121221111211111122112211222122221212222112211121122211211111111111111111", "positions_angstrom": [[1.945, 3.506, 12.102], [10.234, 4.737, 9.461], [2.273, 0.498, 9.416], [2.556, 7.418, 8.63], [1.54, 1.897, 12.001], [1.06, 9.6, 16.052], [2.048, 0.667, 7.804], [3.734, 3.728, 5.87], [1.541, 9.562, 9.795], [0.396, 8.59, 7.586], [4.088, 7.032, 8.28], [5.14, 9.681, 6.751], [4.251, 5.845, 7.193], [2.303, 0.9, 12.977], [5.264, 10.408, 11.973], [7.992, 3.808, 12.364], [0.097, 7.417, 9.852], [0.868, 5.742, 11.632], [7.866, 5.01, 7.481], [4.957, 4.532, 6.554], [5.914, 10.472, 7.953], [8.241, 0.002, 9.252], [1.022, 4.642, 8.444], [4.654, 8.32, 7.49], [6.257, 1.459, 10.092], [6.403, 8.886, 10.118], [7.579, 8.41, 7.782], [7.849, 2.363, 8.22], [8.91, 2.452, 12.76], [9.134, 9.117, 5.709], [10.482, 1.798, 12.474], [1.551, 3.405, 7.532], [7.173, 4.266, 9.846], [1.189, 8.236, 8.934], [8.176, 1.068, 13.228], [10.187, 5.988, 10.525], [7.555, 3.226, 19.584], [7.139, 3.821, 8.3], [3.498, 5.589, 11.75], [9.204, 5.132, 5.338], [2.177, 4.833, 11.204], [6.347, 9.361, 5.676], [3.873, 10.435, 6.078], [2.23, 4.776, 9.571], [5.982, 8.97, 11.71], [7.524, 7.031, 5.595], [6.182, 5.667, 11.775], [1.526, 1.567, 10.375], [2.306, 0.413, 6.22], [3.831, 0.491, 9.816], [7.704, 5.474, 5.932], [7.001, 9.549, 8.776], [0.225, 5.644, 5.726], [2.143, 3.384, 5.99], [7.676, 8.526, 6.156], [5.615, 3.677, 7.771], [6.231, 4.824, 5.526], [2.024, 1.841, 5.486], [4.823, 6.558, 9.638], [8.758, 1.934, 10.855], [0.423, 7.21, 5.27], [0.58, 5.734, 7.319], [1.295, 9.807, 5.554], [1.266, 4.502, 5.161], [0.193, 8.676, 5.994], [4.828, 6.38, 11.254], [7.511, 4.877, 11.283], [7.8, 1.56, 9.651], [8.716, 6.027, 11.19], [2.523, 9.787, 16.708], [4.406, 2.364, 11.763], [4.892, 1.159, 10.903], [9.201, 6.98, 22.004], [10.148, 9.109, 13.475], [7.452, 9.732, 23.778], [5.704, 8.444, 23.398], [3.986, 8.351, 19.948], [2.206, 4.46, 21.815], [2.379, 5.709, 18.088], [3.956, 2.05, 23.837], [2.073, 7.002, 15.211], [4.0, 3.16, 20.062], [0.195, 3.155, 19.663], [9.208, 3.201, 23.402], [0.453, 0.616, 22.304], [5.71, 4.452, 21.818], [0.457, 2.05, 23.831], [9.429, 3.091, 14.233], [0.595, 0.434, 20.164], [7.223, 5.576, 15.875], [9.202, 8.444, 23.397], [9.327, 9.593, 19.671], [3.949, 9.734, 23.772], [7.453, 7.292, 23.825], [3.976, 5.665, 20.144], [10.014, 2.644, 16.912], [5.402, 0.24, 18.296], [5.564, 5.471, 18.001], [7.453, 5.861, 22.298], [8.968, 4.106, 15.92], [7.482, 0.194, 20.168], [3.733, 0.436, 20.236], [5.908, 9.366, 19.604], [2.267, 2.85, 18.192], [2.14, 4.402, 19.633], [3.951, 7.294, 23.824], [3.953, 4.489, 23.77], [2.229, 9.46, 19.73], [4.018, 6.91, 18.511], [0.449, 9.735, 23.769], [3.952, 5.863, 22.298], [7.488, 6.857, 17.777], [7.378, 5.709, 20.12], [7.458, 2.048, 23.839], [3.954, 0.616, 22.31], [0.455, 4.491, 23.766], [5.749, 4.171, 16.316], [5.707, 9.702, 21.82], [2.204, 6.982, 22.0], [5.708, 3.198, 23.405], [2.206, 1.73, 22.016], [0.505, 8.468, 19.316], [5.703, 6.976, 22.008], [10.173, 5.558, 15.331], [2.201, 9.706, 21.814], [9.206, 4.455, 21.815], [2.206, 3.202, 23.4], [5.707, 1.727, 22.023], [3.942, 1.704, 18.687], [9.524, 0.282, 18.071], [9.204, 1.73, 22.018], [7.455, 0.613, 22.311], [7.819, 8.316, 19.274], [0.464, 5.58, 20.186], [4.268, 3.776, 15.142], [2.202, 8.446, 23.394], [2.79, 8.47, 17.693], [5.78, 4.23, 19.703], [0.453, 5.865, 22.293], [7.458, 4.488, 23.773], [9.198, 9.705, 21.818], [9.14, 4.521, 19.731], [0.526, 1.704, 18.402], [0.454, 7.295, 23.82], [7.286, 8.707, 12.584], [7.215, 2.913, 15.965], [4.786, 7.855, 11.941], [0.606, 7.185, 16.933], [3.569, 10.275, 15.624], [4.482, 1.539, 14.033], [9.202, 10.021, 11.785], [7.41, 1.499, 17.965], [2.017, 4.786, 14.691], [2.283, 0.347, 18.022], [5.38, 2.953, 17.95], [2.108, 8.911, 13.799], [8.979, 5.314, 17.884], [5.71, 7.968, 18.015], [8.541, 7.231, 14.277], [8.65, 7.875, 16.607], [9.858, 0.627, 15.13]]}, "structure_after_r2SCAN": {"cell_angstrom": [10.5, 10.5, 29.0], "elements": "O O Si O Si O O O O O Si Si O O O O O O O Si O O Si O O O O O Si O O O O Si O Si O Si O O Si O O O Si O O O Si O Si Si Si Si Si O O O O O O O O O Si Si Si Si O Si O Si O O O Hf O O O O O O O Hf Hf O O O O O Hf Hf O O O O O O Hf Hf O O Hf O Hf O O Hf Hf O Hf Hf O O Hf O Hf O O Hf O O O O O O Hf O Hf O O Hf O O O Hf O Hf Hf O O Hf Hf O O O O La O Sr La Sr Sr O O Sr O O Sr O Sr", "tags": "11101100100001111100010011001010101110101001101101000000001100000111111121221212111222211121221111211111122112211222122221212222112211121122211211111111111111111", "positions_angstrom": [[1.99, 3.54, 12.042], [10.237, 4.721, 9.457], [2.282, 0.506, 9.404], [2.556, 7.418, 8.63], [1.587, 1.939, 11.918], [1.236, 9.81, 15.81], [2.048, 0.667, 7.804], [3.734, 3.728, 5.87], [1.545, 9.568, 9.794], [0.396, 8.59, 7.586], [4.088, 7.032, 8.28], [5.14, 9.681, 6.751], [4.251, 5.845, 7.193], [2.445, 0.952, 12.8], [5.243, 10.459, 11.935], [7.978, 3.792, 12.326], [0.092, 7.411, 9.83], [0.878, 5.757, 11.599], [7.866, 5.01, 7.481], [4.957, 4.532, 6.554], [5.914, 10.472, 7.953], [8.263, -0.012, 9.222], [1.022, 4.642, 8.444], [4.654, 8.32, 7.49], [6.299, 1.407, 10.059], [6.37, 8.892, 10.091], [7.579, 8.41, 7.782], [7.849, 2.363, 8.22], [8.999, 2.506, 12.738], [9.134, 9.117, 5.709], [10.543, 1.798, 12.391], [1.551, 3.405, 7.532], [7.158, 4.295, 9.831], [1.189, 8.236, 8.934], [8.251, 1.141, 13.225], [10.187, 5.984, 10.51], [7.732, 3.566, 19.323], [7.139, 3.821, 8.3], [3.495, 5.659, 11.734], [9.204, 5.132, 5.338], [2.2, 4.872, 11.17], [6.347, 9.361, 5.676], [3.873, 10.435, 6.078], [2.244, 4.814, 9.538], [5.99, 9.033, 11.687], [7.524, 7.031, 5.595], [6.186, 5.685, 11.774], [1.541, 1.63, 10.285], [2.306, 0.413, 6.22], [3.842, 0.485, 9.777], [7.704, 5.474, 5.932], [7.001, 9.549, 8.776], [0.225, 5.644, 5.726], [2.143, 3.384, 5.99], [7.676, 8.526, 6.156], [5.615, 3.677, 7.771], [6.231, 4.824, 5.526], [2.024, 1.841, 5.486], [4.835, 6.572, 9.632], [8.8, 1.971, 10.798], [0.423, 7.21, 5.27], [0.58, 5.734, 7.319], [1.295, 9.807, 5.554], [1.266, 4.502, 5.161], [0.193, 8.676, 5.994], [4.848, 6.42, 11.251], [7.505, 4.882, 11.276], [7.833, 1.547, 9.63], [8.716, 6.029, 11.167], [2.687, 10.052, 16.467], [4.475, 2.478, 11.596], [4.902, 1.19, 10.837], [9.389, 7.328, 21.714], [10.267, 9.163, 13.346], [7.64, 10.08, 23.488], [5.892, 8.791, 23.108], [4.176, 8.67, 19.685], [2.394, 4.808, 21.524], [2.589, 5.987, 17.807], [4.143, 2.398, 23.546], [2.27, 7.2, 15.033], [4.173, 3.48, 19.776], [0.398, 3.472, 19.428], [9.396, 3.549, 23.112], [0.641, 0.964, 22.014], [5.897, 4.799, 21.527], [0.645, 2.398, 23.541], [9.616, 3.238, 14.088], [0.762, 0.758, 19.878], [7.403, 5.828, 15.615], [9.39, 8.792, 23.106], [9.512, 9.894, 19.408], [4.137, 10.082, 23.482], [7.641, 7.64, 23.534], [4.175, 5.992, 19.863], [10.09, 2.942, 16.779], [5.584, 0.56, 18.015], [5.756, 5.791, 17.716], [7.641, 6.209, 22.008], [9.113, 4.357, 15.705], [7.67, 0.522, 19.878], [3.907, 0.764, 19.942], [6.085, 9.699, 19.331], [2.429, 3.151, 17.909], [2.317, 4.713, 19.359], [4.138, 7.642, 23.534], [4.141, 4.837, 23.48], [2.422, 9.764, 19.466], [4.208, 7.224, 18.241], [0.637, 10.083, 23.478], [4.14, 6.211, 22.008], [7.661, 7.163, 17.578], [7.574, 6.057, 19.799], [7.645, 2.396, 23.549], [4.142, 0.964, 22.02], [0.643, 4.838, 23.475], [5.912, 4.454, 16.05], [5.895, 10.05, 21.529], [2.392, 7.33, 21.71], [5.896, 3.546, 23.114], [2.394, 2.078, 21.726], [0.692, 8.783, 19.07], [5.891, 7.324, 21.718], [10.334, 5.771, 15.07], [2.389, 10.054, 21.524], [9.394, 4.803, 21.524], [2.394, 3.55, 23.11], [5.894, 2.075, 21.733], [4.114, 2.024, 18.408], [9.707, 0.544, 17.776], [9.392, 2.078, 21.728], [7.643, 0.961, 22.021], [7.999, 8.637, 19.02], [0.654, 5.915, 19.88], [4.426, 4.008, 14.905], [2.39, 8.794, 23.103], [2.963, 8.755, 17.456], [5.954, 4.56, 19.427], [0.64, 6.213, 22.002], [7.646, 4.836, 23.482], [9.385, 10.053, 21.528], [9.342, 4.834, 19.454], [0.704, 2.013, 18.168], [0.642, 7.642, 23.53], [7.324, 8.817, 12.516], [7.353, 3.177, 15.696], [4.818, 7.895, 11.937], [0.777, 7.419, 16.711], [3.747, 10.5, 15.387], [4.632, 1.744, 13.892], [9.271, 10.098, 11.732], [7.604, 1.83, 17.74], [2.167, 4.982, 14.554], [2.447, 0.645, 17.735], [5.565, 3.267, 17.69], [2.275, 9.07, 13.603], [9.183, 5.634, 17.612], [5.896, 8.284, 17.754], [8.653, 7.368, 14.104], [8.82, 8.185, 16.375], [9.791, 0.561, 15.176]]}, "run_times": ["melt and quench of 2 cells with the learned potential PET-MAD, 64 runs (161 atoms): 2,054 to 5,359 s each on 4 vCPUs (AMD EPYC, Intel Xeon).", "r²SCAN relaxation, 128 runs (161 atoms): 134 to 1,491 s each on 16 vCPUs (AMD EPYC, Intel Xeon).", "HSE06 single point, 4 runs (161 atoms): 350 to 534 s each on 16 vCPUs (AMD EPYC)."]}